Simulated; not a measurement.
{"formula": "Cs2CdGe3Se8", "space_group": "P2_12_12_1", "property": "a calculation that gave no result", "of": "the gap in a hybrid made for molecules, with unscreened exchange at long range", "method": {"name": "a long-range corrected hybrid, starting from the crystal as relaxed in r²SCAN+rVV10", "program": "The DFT code and perhaps", "settings": {"hybrid": "LC-wPBE"}, "in_general": "CAM-B3LYP (Yanai et al., 2004) and LC-ωPBE (Vydrov and Scuseria, 2006) lack a crystal's screening. Spin–orbit coupling and zero-point motion are left out. Allowing for those, in our tests CAM-B3LYP's gaps were 1 to 3 eV too wide in semiconductors and main-group oxides, and LC-ωPBE's 4 to 5, reaching 5 and 7 with partly filled d shells. CAM-B3LYP was within about 1 eV in alkali halides and alkaline-earth fluorides. The DFT code gives the levels and the moments. Our own scripts find the band edges, taking levels between the k-mesh's points from a like hybrid of shorter range."}, "notes": ["Its times may leave out other runs that it had begun."], "structure": {"cell": {"a": 7.716, "b": 12.597, "c": 17.847}, "sites": [["Cs", "4a", 0.2307, 0.1874, 0.3472], ["Cs", "4a", 0.2446, 0.1187, 0.9492], ["Cd", "4a", 0.0176, 0.0014, 0.6534], ["Ge", "4a", 0.0178, 0.5272, 0.3452], ["Ge", "4a", 0.2368, 0.5532, 0.675], ["Ge", "4a", 0.2412, 0.5633, 0.0167], ["Se", "4a", 0.0049, 0.9121, 0.2635], ["Se", "4a", 0.0005, 0.401, 0.4477], ["Se", "4a", 0.0065, 0.1279, 0.7717], ["Se", "4a", 0.0138, 0.1275, 0.5341], ["Se", "4a", 0.2177, 0.3687, 0.6408], ["Se", "4a", 0.2246, 0.1361, 0.1509], ["Se", "4a", 0.2317, 0.3785, 0.0496], ["Se", "4a", 0.2409, 0.365, 0.8414]], "relaxed_in": "r²SCAN+rVV10", "starting_structure": "a measured one from the Crystallography Open Database"}, "notes_on_the_results": {"notes": ["The run of LC-ωPBE didn't finish."]}, "run_times": {"this_calculation": ["LC-ωPBE single point (56 atoms, 4 k-points): 33 min on 32 vCPUs (AMD EPYC).", "The DFT code, double-range-separated hybrid single point with band energies, unfinished (56 atoms, 4 k-points, bands at 2 k-points): 13 h on 32 vCPUs (AMD EPYC).", "Together these used 418 vCPU-hours."]}}